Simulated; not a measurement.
{"formula": "PtAu2Sn4", "space_group": "C2/m", "property": "orbital make-up of the electronic states", "method": {"name": "r²SCAN, with Löwdin's projections of the states", "program": "our DFT code", "known_error": "In our tests on 61 crystals, our DFT code and VASP agreed within 0.05 eV on a centre and 1 point on a share nine times in ten, but another choice of orbitals often changes a share by 10 to 60% of itself, and typically moves a centre by 0.1 eV, or by 0.3 for an early metal's d and 0.7 for a metal's p."}, "notes": ["Our DFT code projects the states on free atoms' orbitals, made orthogonal by Löwdin's method, and our own script averages over energy, so counts and shares are approximate.", "A shell's centre is the mean energy of the middle 80% of its filled states, over all its element's atoms, and its marks are the means around their 10% and 90% points. Its count includes its share of the bonds, so a formally empty shell has one too.", "Energies are from the Fermi level, and states are counted down to −12 eV, or −17 for Sn 5s and Sn 5p. A shell may have gaps between its marks, so its centre is a mean and needn't be a level. Weight in a distant band can pull a mark far out, and the centre too.", "Densities of states are of both spins, and are converged to about 5%, except beside narrow peaks and in dips. Those at the Fermi level are averaged over about 0.1 eV, so beside a steep edge they take in its tail.", "The rest of the states lies in shells that aren't named, such as most elements' outer s, or in no orbital, as between the atoms. Most metals' empty p shells aren't projected on, so their neighbours' counts and shares take in part of that weight.", "These states are calculated without spin–orbit coupling, which would split Au 5d, Pt 5d and Sn 5p."], "values": {"filled_shells": {"Pt 5d": {"electrons_per_atom": 9.1, "centre_eV": -3.62, "lower_mark_eV": -5.9, "upper_mark_eV": -2.0}, "Au 5d": {"electrons_per_atom": 9.6, "centre_eV": -5.42, "lower_mark_eV": -6.6, "upper_mark_eV": -3.7}, "Sn 5s": {"electrons_per_atom": 1.6, "centre_eV": -7.24, "lower_mark_eV": -10.2, "upper_mark_eV": -1.8}, "Sn 5p": {"electrons_per_atom": 2.5, "centre_eV": -3.72, "lower_mark_eV": -7.8, "upper_mark_eV": -0.7}}, "states_at_the_fermi_level_per_eV_per_atom": 0.4, "mean_states_per_eV_per_atom_in_ranges_from_the_fermi_level": {"−1.5 to 0 eV": 0.38, "−0.3 to 0 eV": 0.39, "0 to 0.3 eV": 0.43, "0 to 1.5 eV": 0.38}, "shares_at_the_fermi_level_percent": {"Sn 5p": 55, "Sn 5s": 16, "Pt 5d": 12, "Au 5d": 9, "the rest": 9}, "states_at_the_fermi_level_per_eV_per_atom_of_its_element": {"Pt 5d": 0.33, "Au 5d": 0.12, "Sn 5s": 0.11, "Sn 5p": 0.39}}, "structure": {"cell": {"a": 7.721, "b": 4.461, "c": 9.676, "beta": 104.28}, "sites": [["Pt", "2a", 0, 0, 0], ["Au", "4i", 0.1071, 0, 0.2952], ["Sn", "4i", 0.1955, 0, 0.6017], ["Sn", "4i", 0.3724, 0, 0.1186]], "relaxed_in": "r²SCAN", "starting_structure": "a calculated one from the Alexandria database"}, "ground_state": {"method": "r²SCAN", "program": "our DFT code", "energy_above_hull_meV_per_atom": 58, "magnetic_order": "none"}, "notes_on_the_results": {"notes": ["Within 1.5 eV of the Fermi level the density of states, per eV and atom and averaged over about 0.1 eV, is highest (0.45) at +1.40 eV. Within 1.5 eV of the Fermi level it is lowest (0.28) at +1.10 eV.", "The remaining notes are on the crystal's structure and ground state.", "Another structure of this formula, one from Alexandria in space group C2/m too but with its atoms arranged differently, lies 51 meV per atom below the crystal."]}, "run_times": {"this_property": ["Our DFT code, r²SCAN single point with density of states (7 atoms, 324 k-points, 2,023-point k-mesh for the density of states): 19 s on 16 vCPUs (AMD EPYC)."]}}